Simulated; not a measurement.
{"formula": "SrRhC2", "space_group": "Amm2", "property": "relaxed structure and formation energy", "method": {"name": "r²SCAN", "program": "dft", "known_error": "On alloys and other crystals with few anions or none in our tests, it missed measured formation enthalpies by 0.05 eV per atom and volumes by 1.5% on average. Its competing phases and elements may have used any of our builds. Put on one zero, their energies agreed within 0.13 meV per atom in nine of ten, but about one magnetic run in fifty ended in another state."}, "notes": ["A learned potential took the relaxation's first steps, and DFT finished it. No distortion of lower symmetry was looked for, except any that an order of spins or orbitals brings, so the crystal may be unstable against one.", "The hull is built from a list of measured and predicted phases of these elements, in the same method. Most of those were relaxed by a learned potential and then loosely by DFT, which in a few left the potential's cell as it was.", "In our tests the cohesive energies of 22 transition metals missed by 0.4 eV per atom on average, and a compound carries its elements' errors in proportion.", "The states at the Fermi level are averaged over about 0.1 eV.", "Our list of phases has no other structure of this formula, so none was compared."], "values": {"formation_energy_eV_per_atom": -0.163, "energy_above_hull_meV_per_atom": 30, "cohesive_energy_eV_per_atom": 5.78, "band_gap_eV": 0.0, "states_at_fermi_level_per_eV_per_atom": 0.21, "unenhanced_sommerfeld_coefficient_mJ_per_K2_per_mol_of_atoms": 0.5, "density_g_per_cm3": 5.73, "volume_Å3_per_atom": 15.55, "magnetic_order": "none", "dimensions_of_bonding": 3, "is_polar": true, "nearest_neighbours_Å": {"C–C": 1.34, "Rh–C": 2.02, "Sr–C": 2.89}, "neighbours": {"Sr": "8 C (4 at 2.89 and 4 at 2.98 Å)", "Rh": "4 C (2 at 2.02 and 2 at 2.15 Å) [RhC₄, flat, with angles of 36, 105, 114 and 141°]", "C": "1 C at 1.34 Å, 2 Rh at 2.02 and 2.15 Å and 4 Sr (2 at 2.89 and 2 at 2.98 Å)"}, "shortest_distances_of_other_pairs_Å": {"Sr–Rh": 3.16, "Sr–Sr": 3.93, "Rh–Rh": 3.93}, "lowest_mixture_of_other_formulas": [{"formula": "Sr4Rh3C5", "space_group": "C2/m", "share_of_atoms": 0.6, "formation_energy_eV_per_atom": -0.253, "structure_is_from": "OQMD"}, {"formula": "C", "share_of_atoms": 0.25}, {"formula": "SrRh2", "space_group": "Fd-3m", "share_of_atoms": 0.15, "formation_energy_eV_per_atom": -0.278, "structure_is_from": "the Materials Project"}], "energy_above_that_mixture_meV_per_atom": 30}, "structure": {"cell": {"a": 4.195, "b": 4.722, "c": 6.28}, "sites": [["Sr", "2a", 0, 0, 0], ["Rh", "2b", 0.5, 0, 0.3763], ["C", "4e", 0.5, 0.1419, 0.7017]], "relaxed_in": "r²SCAN", "before_relaxation": {"source": "a calculated one from the Alexandria database", "space_group": "Amm2", "cell": {"a": 4.225, "b": 4.76, "c": 6.323}, "sites": [["Sr", "2a", 0, 0, 0], ["Rh", "2b", 0.5, 0, 0.3763], ["C", "4e", 0.5, 0.1415, 0.7027]]}}, "notes_on_the_results": {"notes": ["Through its 8 C, Sr shares faces with 2 Sr, edges with 4 Sr and 8 Rh, and corners with 8 Sr. Through its 4 C, Rh shares edges with 8 Sr, and corners with 4 Rh (Rh–C–Rh 141°).", "The formation energy is relative to fcc Sr (ferromagnetic in r²SCAN, unlike the real metal; the moments lower that metal by about 8 meV per Sr atom), fcc Rh and graphite.", "No moments survive from a start with parallel spins."]}, "run_times": {"relaxation_and_ground_state": ["The learned potential PET-MAD, first guess at the structure, which DFT may not use (4 atoms): 12 s on 4 vCPUs (AMD EPYC).", "r²SCAN single point, 3 runs (4 atoms): from 6 s (504 k-points, light settings) to 9 s (504 k-points, spin-polarised, light settings) on 4 vCPUs (AMD EPYC), summing to 23 s.", "r²SCAN relaxation (4 atoms, 576 k-points, 6 steps): 14 s on 4 vCPUs (AMD EPYC).", "r²SCAN relaxation (4 atoms, 3,528 k-points, 5 steps): 19 s on 16 vCPUs (AMD EPYC).", "r²SCAN single point with band energies (4 atoms, 800 k-points, bands at 509 k-points): 16 s on 4 vCPUs (AMD EPYC).", "Together these used 9.4 vCPU-minutes."]}}